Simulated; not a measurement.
{"formula": "Fe(SO4)F", "space_group": "C2/c", "property": "surface energy and band edges", "of": {"face": "(0 0 1)", "termination": "half a plane of Fe, with O at 0.52 Å beneath it as cut"}, "method": {"name": "r²SCAN+U (U = 2.5 eV on Fe) on a slab, with HSE06 for the band edges that are marked so", "program": "dft", "known_error": "Magnets with a gap are untested, and on ten faces of other crystals ionisation energies were on average 0.8 eV too low in r²SCAN and 0.4 eV off in HSE06, and up to 1.7 and 1.1 too low. No slab in those tests had a U."}, "notes": ["The slab was started in the crystal's magnetic order, and no other was tried at the face.", "The band edges are the crystal's own, and leave out the face's states in the gap.", "The moments are sizes, for each element's outermost atoms, however deep those lie. Each is within a sphere whose radius is about 0.4 of its atom's shortest bond, so a change in that bond at the face changes the value by that alone.", "The cut leaves half of one plane on each side, and a face that ends in a whole plane can have very different values.", "The cut breaks 7.7 Fe–O (2.00 Å) and 3.8 Fe–F (1.94 Å) bonds per nm², for the two new faces together.", "With a U, the d or f electrons at a face may have several states, and no other was sought.", "The slab is bare and stoichiometric. A learned potential (PET-OMat) chose its cut and starting positions, from which r²SCAN+U relaxed it, with its middle held. A reconstruction may have been missed.", "The remaining notes are on the crystal's structure and ground state.", "In our tests on oxides, the gap in r²SCAN with a U missed measured ones by 0.5 eV on average, and was about as often too wide as too narrow.", "r²SCAN+U can choose the wrong magnetic order, or give one to a crystal that really has none."], "caution": "Some of these results are doubtful; see the notes after them.", "values": {"surface_energy_J_per_m2": 0.72, "ionisation_energy_eV": 9.58, "electron_affinity_eV": 6.85, "ionisation_energy_hse06_eV": 10.52, "electron_affinity_hse06_eV": 6.65, "gap_at_face_eV": 2.2, "filled_surface_states_above_valence_top_eV": 0.53, "tensile_surface_stress_averaged_over_directions_N_per_m": -0.4, "outer_atoms_move_out_from_slab_middle_A": {"Fe": -1.68}, "moment_within_spheres_of_topmost_atoms_μB": {"Fe": 3.87}, "their_moment_within_spheres_in_the_crystal_μB": {"Fe": 4.04}}, "structure": {"cell": {"a": 7.344, "b": 7.092, "c": 7.334, "beta": 119.64}, "sites": [["Fe", "4c", 0.25, 0.25, 0], ["S", "4e", 0, 0.1351, 0.25], ["O", "8f", 0.0975, 0.259, 0.1618], ["O", "8f", 0.1616, 0.0173, 0.4186], ["F", "4e", 0, 0.6665, 0.25]], "relaxed_in": "r²SCAN+U (U = 2.5 eV on Fe)", "starting_structure": "a calculated one from the Materials Project", "slab": {"atoms": 84, "thickness_A": 19.1, "surface_cell": {"a": 7.34, "b": 7.09, "gamma": 90.0}}}, "ground_state": {"method": "r²SCAN+U", "program": "dft", "energy_above_hull_meV_per_atom": 0, "magnetic_order": "antiferromagnetic"}, "notes_on_the_results": {"notes": ["Relaxing forms new Fe–F bonds of 1.99 Å in place of severed ones.", "It moves Fe atoms by up to 2.2 Å, so the values are of a face that has rearranged, and may no longer end as it was cut."]}, "run_times": {"this_property": ["The learned potential PET-OMat, first guess at the structure, which DFT may not use (28 atoms): 14 s on 4 vCPUs (AMD EPYC).", "The learned potential PET-OMat, screening and relaxations of candidate slabs, 5 runs: from 2.6 min (at most 96 atoms, 1 face) to 13 min (at most 200 atoms, 5 faces) on 16 vCPUs (AMD EPYC), summing to 36 min.", "r²SCAN+U relaxation in a fixed cell, 6 runs (spin-polarised, cell with vacuum): from 58 s (56 atoms, 9 k-points, 5 steps) to 3.2 min (140 atoms, 6 k-points, 6 steps) on 16 vCPUs (AMD EPYC), summing to 12 min.", "r²SCAN+U single point, 14 runs (spin-polarised): from 9 s (28 atoms, 36 k-points) to 5.0 min (140 atoms, 6 k-points, cell with vacuum) on 16 vCPUs (AMD EPYC), summing to 13 min.", "r²SCAN+U single point with band energies, 4 runs (spin-polarised): from 11 s (28 atoms, 3×3×3 k-mesh, bands at 1 k-point) to 4.0 min (140 atoms, 6 k-points, bands at 17 k-points, cell with vacuum) on 16 vCPUs (AMD EPYC), summing to 8.5 min.", "HSE06 single point with band energies (28 atoms, 3×3×3 k-mesh, bands at 5 k-points, spin-polarised): 66 s on 16 vCPUs (AMD EPYC).", "HSE06 single point, 3 runs (4 k-points, spin-polarised, cell with vacuum): from 1.9 min (56 atoms) to 4.4 min (84 atoms) on 16 vCPUs (AMD EPYC), summing to 8.5 min.", "Together these used 21 vCPU-hours.", "These runs were for 4 cuts of its faces together."]}}